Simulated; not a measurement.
{"formula": "YCrTeO6", "space_group": "P-31c", "property": "shifts of the vibrations at Γ with pressure", "method": {"name": "harmonic modes at Γ, from force constants by displacements in r²SCAN+U, in cells with 2% less and more volume, with the shape and atoms relaxed, in the same magnetic order", "program": "The DFT code, with our own scripts for the modes and their slopes", "known_error": "We haven't tested a magnet's slopes against measurement, but in 14 insulators without moments, half of 62 measured slopes, all under 10 cm⁻¹ per GPa, were met within 0.4."}, "notes": ["A Grüneisen parameter is −d ln ν/d ln V, and a slope is that times the frequency over the bulk modulus, both at zero pressure and 0 K.", "In our tests, two codes' Grüneisen parameters differed by up to 0.15 for lines above 170 cm⁻¹, and mostly by up to 0.4 for those from 90 to 150, and none under 90 was compared. For a line near 90 cm⁻¹ that pressure softens fast, they were −5.9 and −4.4.", "Polar modes are taken at their transverse frequencies.", "The magnetic order lowers the symmetry, and so splits some lines. Their means are given.", "The values leave out spin–orbit coupling.", "The remaining notes are on the crystal's structure and ground state.", "In our tests on oxides, the gap in r²SCAN with a U missed measured ones by 0.5 eV on average, and was about as often too wide as too narrow.", "r²SCAN+U can choose the wrong magnetic order, or give one to a crystal that really has none."], "caution": "The crystal's structure or ground state is in some doubt; see the notes after the results.", "values": {"highest_mode_slope_cm-1_per_GPa": 4.7, "highest_mode_gruneisen_parameter": 1.0, "least_gruneisen_parameter_of_modes_from_50_cm-1": -0.62, "modes": [{"frequency_cm-1": 107, "symmetry": "Eg", "allowed_in": "Raman", "gruneisen_parameter": 2.3, "slope_cm-1_per_GPa": 1.6, "kinetic_energy_and_motion": "Te 48%, O 32%, Cr 19%"}, {"frequency_cm-1": 143, "symmetry": "Eu", "allowed_in": "infrared", "gruneisen_parameter": 2.3, "slope_cm-1_per_GPa": 2.1, "kinetic_energy_and_motion": "Y 97%"}, {"frequency_cm-1": 145, "symmetry": "A2g", "allowed_in": "neither Raman nor infrared", "gruneisen_parameter": 1.1, "slope_cm-1_per_GPa": 1.0, "kinetic_energy_and_motion": "Te 57%, O 32%"}, {"frequency_cm-1": 173, "symmetry": "A2u", "allowed_in": "infrared", "gruneisen_parameter": -0.48, "slope_cm-1_per_GPa": -0.5, "kinetic_energy_and_motion": "Y 56%, O 39%"}, {"frequency_cm-1": 175, "symmetry": "Eu", "allowed_in": "infrared", "gruneisen_parameter": 2.59, "slope_cm-1_per_GPa": 2.9, "kinetic_energy_and_motion": "Y 74%"}, {"frequency_cm-1": 214, "symmetry": "A2g", "allowed_in": "neither Raman nor infrared", "gruneisen_parameter": 0.07, "slope_cm-1_per_GPa": 0.1, "kinetic_energy_and_motion": "Cr 66%, Te 22%"}, {"frequency_cm-1": 218, "symmetry": "A2u", "allowed_in": "infrared", "gruneisen_parameter": 0.08, "slope_cm-1_per_GPa": 0.1, "kinetic_energy_and_motion": "Cr 53%, Te 37%"}, {"frequency_cm-1": 226, "symmetry": "Eu", "allowed_in": "infrared", "gruneisen_parameter": -0.62, "slope_cm-1_per_GPa": -0.9, "kinetic_energy_and_motion": "O 97%"}, {"frequency_cm-1": 236, "symmetry": "A1u", "allowed_in": "neither Raman nor infrared", "gruneisen_parameter": 0.81, "slope_cm-1_per_GPa": 1.2, "kinetic_energy_and_motion": "Y 96%"}, {"frequency_cm-1": 264, "symmetry": "Eg", "allowed_in": "Raman", "gruneisen_parameter": 0.25, "slope_cm-1_per_GPa": 0.4, "kinetic_energy_and_motion": "O 95%"}, {"frequency_cm-1": 299, "symmetry": "A2u", "allowed_in": "infrared", "gruneisen_parameter": 1.96, "slope_cm-1_per_GPa": 3.7, "kinetic_energy_and_motion": "O 68%, Y 19%"}, {"frequency_cm-1": 324, "symmetry": "A2g", "allowed_in": "neither Raman nor infrared", "gruneisen_parameter": 1.07, "slope_cm-1_per_GPa": 2.2, "kinetic_energy_and_motion": "O 88%"}, {"frequency_cm-1": 335, "symmetry": "Eu", "allowed_in": "infrared", "gruneisen_parameter": 0.07, "slope_cm-1_per_GPa": 0.2, "kinetic_energy_and_motion": "O 81%, Te 16%"}, {"frequency_cm-1": 351, "symmetry": "A1u", "allowed_in": "neither Raman nor infrared", "gruneisen_parameter": 0.08, "slope_cm-1_per_GPa": 0.2, "kinetic_energy_and_motion": "O 100%"}, {"frequency_cm-1": 352, "symmetry": "Eg", "allowed_in": "Raman", "gruneisen_parameter": 0.4, "slope_cm-1_per_GPa": 0.9, "kinetic_energy_and_motion": "O 79%, Te 21%"}, {"frequency_cm-1": 378, "symmetry": "Eu", "allowed_in": "infrared", "gruneisen_parameter": 0.75, "slope_cm-1_per_GPa": 1.8, "kinetic_energy_and_motion": "Cr 59%, Te 27%"}, {"frequency_cm-1": 382, "symmetry": "A1g", "allowed_in": "Raman", "gruneisen_parameter": 0.47, "slope_cm-1_per_GPa": 1.1, "kinetic_energy_and_motion": "O 100%"}, {"frequency_cm-1": 384, "symmetry": "Eg", "allowed_in": "Raman", "gruneisen_parameter": 0.77, "slope_cm-1_per_GPa": 1.9, "kinetic_energy_and_motion": "Cr 63%, O 19%, Te 19%"}, {"frequency_cm-1": 474, "symmetry": "Eu", "allowed_in": "infrared", "gruneisen_parameter": 1.49, "slope_cm-1_per_GPa": 4.5, "kinetic_energy_and_motion": "O 82%, Cr 16%; stretches Cr–O"}, {"frequency_cm-1": 486, "symmetry": "Eg", "allowed_in": "Raman", "gruneisen_parameter": 1.41, "slope_cm-1_per_GPa": 4.4, "kinetic_energy_and_motion": "O 88%; stretches Cr–O"}, {"frequency_cm-1": 503, "symmetry": "Eu", "allowed_in": "infrared", "gruneisen_parameter": 1.2, "slope_cm-1_per_GPa": 3.9, "kinetic_energy_and_motion": "O 95%; stretches Cr–O"}, {"frequency_cm-1": 510, "symmetry": "Eg", "allowed_in": "Raman", "gruneisen_parameter": 1.2, "slope_cm-1_per_GPa": 3.9, "kinetic_energy_and_motion": "O 95%; stretches Cr–O"}, {"frequency_cm-1": 529, "symmetry": "A2u", "allowed_in": "infrared", "gruneisen_parameter": 1.11, "slope_cm-1_per_GPa": 3.8, "kinetic_energy_and_motion": "O 73%, Cr 24%; stretches Cr–O"}, {"frequency_cm-1": 548, "symmetry": "A2g", "allowed_in": "neither Raman nor infrared", "gruneisen_parameter": 1.13, "slope_cm-1_per_GPa": 3.9, "kinetic_energy_and_motion": "O 88%; stretches Cr–O"}, {"frequency_cm-1": 582, "symmetry": "Eu", "allowed_in": "infrared", "gruneisen_parameter": 1.17, "slope_cm-1_per_GPa": 4.3, "kinetic_energy_and_motion": "O 98%; stretches Te–O"}, {"frequency_cm-1": 587, "symmetry": "A1g", "allowed_in": "Raman", "gruneisen_parameter": 0.98, "slope_cm-1_per_GPa": 3.6, "kinetic_energy_and_motion": "O 100%; stretches Cr–O"}, {"frequency_cm-1": 594, "symmetry": "A1u", "allowed_in": "neither Raman nor infrared", "gruneisen_parameter": 0.99, "slope_cm-1_per_GPa": 3.7, "kinetic_energy_and_motion": "O 99%; stretches Cr–O"}, {"frequency_cm-1": 603, "symmetry": "Eg", "allowed_in": "Raman", "gruneisen_parameter": 1.2, "slope_cm-1_per_GPa": 4.6, "kinetic_energy_and_motion": "O 98%; stretches Te–O"}, {"frequency_cm-1": 610, "symmetry": "A2u", "allowed_in": "infrared", "gruneisen_parameter": 1.11, "slope_cm-1_per_GPa": 4.3, "kinetic_energy_and_motion": "O 84%; stretches Te–O"}, {"frequency_cm-1": 665, "symmetry": "Eu", "allowed_in": "infrared", "gruneisen_parameter": 1.17, "slope_cm-1_per_GPa": 5.0, "kinetic_energy_and_motion": "O 94%; stretches Te–O"}, {"frequency_cm-1": 676, "symmetry": "Eg", "allowed_in": "Raman", "gruneisen_parameter": 1.18, "slope_cm-1_per_GPa": 5.1, "kinetic_energy_and_motion": "O 94%; stretches Te–O"}, {"frequency_cm-1": 716, "symmetry": "A1u", "allowed_in": "neither Raman nor infrared", "gruneisen_parameter": 1.06, "slope_cm-1_per_GPa": 4.8, "kinetic_energy_and_motion": "O 97%; stretches Te–O"}, {"frequency_cm-1": 717, "symmetry": "A1g", "allowed_in": "Raman", "gruneisen_parameter": 1.07, "slope_cm-1_per_GPa": 4.9, "kinetic_energy_and_motion": "O 100%; stretches Te–O"}, {"frequency_cm-1": 742, "symmetry": "A2g", "allowed_in": "neither Raman nor infrared", "gruneisen_parameter": 1.0, "slope_cm-1_per_GPa": 4.7, "kinetic_energy_and_motion": "O 80%; stretches Te–O"}], "bulk_modulus_GPa": 157, "percent_change_of_axes_for_1_percent_of_volume": {"a": 0.23, "c": 0.54}}, "structure": {"cell": {"a": 5.121, "c": 9.728}, "sites": [["Y", "2b", 0, 0, 0], ["Cr", "2c", "1/3", "2/3", 0.25], ["Te", "2d", "2/3", "1/3", 0.25], ["O", "12i", 0.009, 0.3655, 0.6403]], "relaxed_in": "r²SCAN+U (U = 1 eV on Cr)", "starting_structure": "a calculated one from the Materials Project"}, "ground_state": {"method": "r²SCAN+U", "program": "dft", "energy_above_hull_meV_per_atom": 0, "magnetic_order": "antiferromagnetic"}, "notes_on_the_results": {"notes": ["A separate calculation of its harmonic spectrum, by frozen waves, found no imaginary mode at its own wavevectors.", "The remaining notes are on the crystal's structure and ground state.", "Learned potentials relaxed some other structures of this formula and put them higher, and DFT didn't calculate them, so one may still be lower."]}, "run_times": {"this_property": ["r²SCAN+U relaxation in a fixed cell, 7 runs (36 atoms, 90 k-points, spin-polarised): from 51 s (2 steps) to 90 s (4 steps) on 16 vCPUs, summing to 8.9 min.", "r²SCAN+U finite-difference Γ-point phonons with their ground state, 3 runs (36 atoms, 24 k-points, spin-polarised): 14 to 15 min each on 16 vCPUs (AMD EPYC), summing to 43 min.", "Together these used 14 vCPU-hours."]}}